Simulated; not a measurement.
{"formula": "ZnGaAlTe2Se2", "space_group": "C2", "property": "electric field gradients and quadrupole couplings", "method": {"name": "r²SCAN+rVV10", "program": "dft", "known_error": "In our tests on 74 crystals, 83 quadrupole couplings of various elements lay typically 10% from the measured ones, and within 25% four times in five, though small ones can be far off."}, "notes": ["The gradients are for atoms at rest. Vzz is the tensor's principal value of largest size. A coupling is the size of eQVzz/h, for the isotope's tabulated quadrupole moment Q (Stone, IAEA, INDC(NDS)-0833, 2021).", "Spin–orbit coupling is left out, which can move the gradients at and beside Te. In our tests it moved some heavy elements' by next to nothing, and Bi's in Bi₂Se₃ by over half.", "The remaining notes are on the crystal's structure and ground state.", "The gap in r²SCAN+rVV10 is typically 20 to 30% too narrow, by our tests.", "With spin–orbit coupling a gap in r²SCAN+rVV10 is usually too narrow, so it needn't be nearer the real one than the gap without."], "structure": {"cell": {"a": 8.072, "b": 11.269, "c": 5.787, "beta": 133.89}, "sites": [["Zn", "2a", 0, 0, 0], ["Ga", "2b", 0, 0.7364, 0.5], ["Al", "2a", 0, 0.5026, 0], ["Te", "4c", 0.2268, 0.3609, 0.4956], ["Se", "4c", 0.2466, 0.6253, 0.0019]], "relaxed_in": "r²SCAN+rVV10", "starting_structure": "a calculated one from the Open Quantum Materials Database"}, "values": {"sites": {"Zn": {"Vzz_1e21_V_per_m2": -1.06, "asymmetry": 0.47, "isotope": "67Zn", "quadrupole_coupling_size_MHz": 3.11, "highest_NQR_line_MHz": 0.897}, "Ga": {"Vzz_1e21_V_per_m2": -1.06, "asymmetry": 0.39, "isotope": "69Ga", "quadrupole_coupling_size_MHz": 4.38, "highest_NQR_line_MHz": 2.25}, "Al": {"Vzz_1e21_V_per_m2": -0.34, "asymmetry": 0.37, "Vzz_axis": "at 46° to its shortest bond (to Se)", "isotope": "27Al", "quadrupole_coupling_size_MHz": 1.2, "highest_NQR_line_MHz": 0.35}, "Te": {"Vzz_1e21_V_per_m2": -25.7, "asymmetry": 0.74}, "Se": {"Vzz_1e21_V_per_m2": -18.9, "asymmetry": 0.47}}}, "ground_state": {"method": "r²SCAN+rVV10", "program": "dft", "energy_above_hull_meV_per_atom": 49, "magnetic_order": "none"}, "notes_on_the_results": {"notes": ["By Löwdin's projections, Al's p orbital along the axis of Vzz holds 0.59 electrons, and the two across it 0.58 each on average. These counts move charge from anions to cations, so they compare only between sites with like neighbours, and to about 0.03 electron. In our tests an imbalance of under 0.2 electron followed the gradient poorly."]}, "run_times": {"this_property": ["r²SCAN+rVV10 single point with electric field gradients (7 atoms, 200 k-points): 23 s on 4 vCPUs (AMD EPYC).", "r²SCAN+rVV10 single point (7 atoms, 200 k-points): 28 s on 4 vCPUs (AMD EPYC).", "Together these used 3.4 vCPU-minutes."]}}